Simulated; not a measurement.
{"formula": "Rb2W2O7", "space_group": "P2_1/c", "property": "phonon spectrum", "method": {"name": "harmonic phonons by finite displacements in r²SCAN", "program": "Our DFT code for the forces and phonopy 4.13 for the interpolation, with our own scripts for the force constants and sums", "known_error": "In our tests of r²SCAN, 11 of 136 crystals with a measured structure had an imaginary mode, and in 7 crystals whose lowest mode was at 20i to 73i cm⁻¹, VASP's lay within 9 cm⁻¹ of it."}, "notes": ["The force constants are from frozen waves at 8 distinct wavevectors, on a superlattice that is at least 7 Å across.", "The LO–TO splitting is from Born charges and ε∞ found by perturbation theory in our DFT code with r²SCAN.", "The optical frequencies at Γ are without the shift of the longitudinal modes.", "The zone's boundary is listed only where a wave doubles the cell.", "The dispersion's lines are in the reciprocal axes of the conventional cell, and run from Γ up to the wave that doubles the primitive cell. A point with * is interpolated, which is least sure for the lowest branches, and can make a real mode imaginary. At ζ = 0 the longitudinal modes have their shift for that direction. On a superlattice under 10 Å across, a low mode with * can be off by half or more, as one was in our test of HfVGe.", "A negative frequency is an imaginary one.", "Wavevectors q are in the reciprocal axes of the conventional cell.", "The values leave out spin–orbit coupling.", "The remaining notes are on the crystal's structure and ground state.", "The gap in r²SCAN is typically 20 to 30% too narrow, by our tests."], "caution": "Some of these results are doubtful; see the notes after them.", "values": {"has_imaginary_modes": true, "most_imaginary_frequency_cm-1": -17, "most_imaginary_at": "q = (1/2, 0, 1/2)", "highest_frequency_cm-1": 985, "optical_frequencies_at_gamma_cm-1": [31, 33, 49, 72, 74, 77, 80, 81, 83, 88, 91, 94, 97, 99, 104, 106, 108, 138, 138, 178, 188, 190, 192, 235, 237, 237, 243, 266, 273, 274, 276, 302, 303, 309, 310, 310, 310, 336, 336, 347, 348, 368, 369, 383, 385, 425, 444, 504, 507, 598, 600, 700, 702, 730, 732, 738, 742, 789, 844, 891, 900, 905, 913], "highest_longitudinal_frequency_at_gamma_cm-1": 921, "frequencies_at_zone_boundary_cm-1": {"q = (1/2, 0, 1/2)": [-17, -17, 62, 62, 65, 65, 78, 78, 84, 84, 99, 99, 103, 103, 109, 109, 116, 116, 137, 137, 146, 146, 157, 157, 175, 175, 199, 199, 206, 206, 231, 231, 240, 240, 289, 289, 293, 293, 336, 336, 368, 368, 401, 401, 420, 420, 439, 439, 444, 444, 492, 492, 650, 650, 684, 684, 716, 716, 839, 839, 841, 841, 957, 957, 985, 985], "q = (1/2, 1/2, 1/2)": [-17, -17, 63, 63, 64, 64, 78, 78, 84, 84, 99, 99, 103, 103, 109, 109, 116, 116, 137, 137, 146, 146, 157, 157, 175, 175, 199, 199, 206, 206, 231, 231, 240, 240, 289, 289, 293, 293, 336, 336, 368, 368, 401, 401, 421, 421, 439, 439, 444, 444, 492, 492, 650, 650, 684, 684, 716, 716, 839, 839, 840, 840, 957, 957, 985, 985], "q = (0, 1/2, 0)": [21, 21, 22, 22, 32, 32, 76, 76, 77, 77, 85, 85, 92, 92, 99, 99, 105, 105, 108, 108, 138, 138, 182, 182, 192, 192, 237, 237, 240, 240, 268, 268, 276, 276, 303, 303, 310, 310, 310, 310, 336, 336, 348, 348, 369, 369, 384, 384, 445, 445, 505, 505, 603, 603, 701, 701, 732, 732, 740, 740, 848, 848, 898, 898, 917, 917], "q = (0, 0, 1/2)": [45, 45, 56, 56, 67, 67, 70, 70, 74, 74, 79, 79, 85, 85, 89, 89, 94, 94, 105, 105, 147, 147, 170, 170, 195, 195, 241, 241, 248, 248, 282, 282, 297, 297, 307, 307, 322, 322, 333, 333, 336, 336, 343, 343, 362, 362, 389, 389, 452, 452, 504, 504, 686, 686, 728, 728, 735, 735, 772, 772, 804, 804, 885, 885, 920, 920], "q = (0, 1/2, 1/2)": [45, 45, 55, 55, 67, 67, 72, 72, 74, 74, 76, 76, 87, 87, 88, 88, 94, 94, 104, 104, 148, 148, 170, 170, 195, 195, 241, 241, 248, 248, 282, 282, 297, 297, 307, 307, 322, 322, 333, 333, 336, 336, 343, 343, 362, 362, 389, 389, 452, 452, 503, 503, 687, 687, 727, 727, 736, 736, 771, 771, 802, 802, 886, 886, 920, 920], "q = (1/2, 0, 0)": [53, 53, 58, 72, 72, 76, 77, 83, 85, 85, 87, 91, 104, 105, 114, 115, 116, 117, 126, 128, 136, 137, 145, 146, 179, 183, 192, 201, 201, 207, 220, 223, 239, 242, 286, 289, 293, 297, 355, 362, 370, 371, 400, 400, 409, 413, 415, 423, 446, 447, 496, 498, 569, 569, 702, 702, 727, 729, 832, 833, 846, 849, 970, 970, 973, 973], "q = (1/2, 1/2, 0)": [53, 53, 63, 63, 74, 74, 84, 84, 85, 85, 88, 88, 104, 104, 115, 115, 117, 117, 128, 128, 136, 136, 145, 145, 181, 181, 195, 195, 205, 205, 222, 222, 240, 240, 288, 288, 295, 295, 358, 358, 371, 371, 400, 400, 410, 410, 420, 420, 446, 446, 497, 497, 569, 569, 702, 702, 728, 728, 833, 833, 848, 848, 970, 970, 973, 973]}, "dispersion_cm-1": {"(ζ, 0, 0)": {"ζ = 0": [0, 0, 0, 31, 33, 49, 72, 74, 77, 80, 81, 83, 88, 91, 95, 97, 101, 104, 106, 108, 138, 138, 178, 188, 190, 192, 235, 237, 238, 243, 266, 273, 275, 276, 303, 303, 309, 310, 310, 336, 337, 342, 348, 368, 369, 383, 385, 401, 425, 446, 504, 507, 598, 600, 700, 702, 730, 738, 742, 789, 843, 891, 900, 904, 905, 913], "ζ = 1/4*": [45, 47, 55, 62, 66, 68, 73, 79, 80, 85, 89, 90, 95, 97, 104, 105, 115, 117, 127, 129, 153, 156, 167, 172, 188, 193, 198, 202, 221, 224, 227, 233, 237, 238, 291, 293, 301, 306, 341, 342, 356, 377, 381, 382, 394, 401, 412, 419, 430, 438, 501, 502, 582, 583, 702, 702, 740, 741, 807, 815, 846, 862, 928, 929, 945, 952], "ζ = 1/2": [53, 53, 58, 72, 72, 76, 77, 83, 85, 85, 87, 91, 104, 105, 114, 115, 116, 117, 126, 128, 136, 137, 145, 146, 179, 183, 192, 201, 201, 207, 220, 223, 239, 242, 286, 289, 293, 297, 355, 362, 370, 371, 400, 400, 409, 413, 415, 423, 446, 447, 496, 498, 569, 569, 702, 702, 727, 729, 832, 833, 846, 849, 970, 970, 973, 973]}, "(0, ζ, 0)": {"ζ = 0": [0, 0, 0, 31, 33, 49, 72, 74, 77, 80, 83, 88, 91, 94, 97, 99, 104, 105, 106, 112, 138, 138, 178, 188, 190, 192, 237, 237, 237, 243, 266, 273, 274, 276, 302, 303, 309, 310, 310, 310, 336, 337, 347, 348, 369, 370, 383, 385, 444, 446, 504, 507, 600, 607, 700, 702, 732, 732, 738, 742, 844, 853, 891, 905, 913, 920], "ζ = 1/4*": [11, 12, 17, 29, 30, 44, 74, 75, 77, 79, 83, 89, 89, 95, 96, 102, 103, 105, 106, 111, 138, 138, 179, 186, 191, 192, 237, 237, 238, 242, 266, 271, 275, 276, 303, 303, 309, 310, 310, 310, 336, 336, 347, 348, 369, 369, 384, 385, 444, 446, 504, 506, 601, 606, 701, 701, 732, 732, 739, 742, 845, 851, 893, 902, 915, 919], "ζ = 1/2": [21, 21, 22, 22, 32, 32, 76, 76, 77, 77, 85, 85, 92, 92, 99, 99, 105, 105, 108, 108, 138, 138, 182, 182, 192, 192, 237, 237, 240, 240, 268, 268, 276, 276, 303, 303, 310, 310, 310, 310, 336, 336, 348, 348, 369, 369, 384, 384, 445, 445, 505, 505, 603, 603, 701, 701, 732, 732, 740, 740, 848, 848, 898, 898, 917, 917]}, "(0, 0, ζ)": {"ζ = 0": [0, 0, 0, 31, 33, 49, 72, 74, 77, 80, 81, 83, 88, 91, 95, 97, 104, 105, 106, 108, 138, 138, 188, 189, 190, 192, 235, 237, 243, 266, 273, 274, 276, 302, 303, 306, 309, 310, 310, 336, 337, 339, 348, 349, 368, 383, 385, 396, 425, 452, 504, 507, 598, 700, 702, 730, 732, 738, 742, 789, 793, 850, 891, 900, 905, 921], "ζ = 1/4*": [30, 36, 41, 52, 53, 54, 68, 72, 77, 78, 81, 83, 87, 87, 93, 96, 97, 103, 104, 105, 139, 144, 168, 169, 201, 202, 236, 240, 257, 261, 279, 279, 299, 299, 307, 308, 310, 313, 326, 332, 337, 342, 346, 347, 364, 372, 383, 394, 437, 453, 504, 505, 659, 694, 708, 729, 729, 737, 742, 792, 793, 834, 887, 891, 914, 923], "ζ = 1/2": [45, 45, 56, 56, 67, 67, 70, 70, 74, 74, 79, 79, 85, 85, 89, 89, 94, 94, 105, 105, 147, 147, 170, 170, 195, 195, 241, 241, 248, 248, 282, 282, 297, 297, 307, 307, 322, 322, 333, 333, 336, 336, 343, 343, 362, 362, 389, 389, 452, 452, 504, 504, 686, 686, 728, 728, 735, 735, 772, 772, 804, 804, 885, 885, 920, 920]}}, "density_of_states": {"bin_width_cm-1": 50, "percent_of_modes": [2, 20, 10, 8, 8, 6, 7, 7, 7, 2, 2, 1, 1, 2, 5, 1, 5, 1, 3, 2], "percent_imaginary": "<0.1"}, "mean_frequency_cm-1": null, "zero_point_energy_meV_per_atom": null, "vibrational_entropy_J_per_K_mol_atoms": null, "isochoric_heat_capacity_J_per_K_mol_atoms": null}, "structure": {"cell": {"a": 3.955, "b": 14.24, "c": 6.049, "beta": 90.43}, "sites": [["Rb", "4e", 0.4874, 0.172, 0.1717], ["W", "4e", 0.0575, 0.5622, 0.7837], ["O", "2a", 0, 0, 0], ["O", "4e", 0.006, 0.5779, 0.0871], ["O", "4e", 0.0054, 0.6794, 0.6948], ["O", "4e", 0.491, 0.0532, 0.7236]], "relaxed_in": "r²SCAN", "starting_structure": "a calculated one from the Materials Project"}, "ground_state": {"method": "r²SCAN", "program": "our DFT code", "energy_above_hull_meV_per_atom": 0, "magnetic_order": "none"}, "notes_on_the_results": {"notes": ["There are imaginary modes at 2 of the 8 wavevectors that were calculated. The lowest calculated mode is 17i cm⁻¹ at q = (1/2, 0, 1/2). It has 67% of its kinetic energy on O and 30% on Rb. O moves furthest. So the crystal would probably distort at 0 K, unless zero-point motion prevents it. Heat can make such a structure stable, which harmonic phonons can't show.", "The sums over the modes don't count as values, since they need every mode to be real. With every imaginary mode taken as a real one of the same size, the sums over the zone give a mean frequency of 342 cm⁻¹, a zero-point energy of 63.6 meV per atom, and at 298 K an entropy of 24.7 and a heat capacity of 19.3 J/(K·mol of atoms). The lowest gap in the spectrum runs from 455 to 492 cm⁻¹.", "The remaining notes are on the crystal's structure and ground state.", "Learned potentials relaxed some other structures of this formula and put them higher, and DFT didn't calculate them, so one may still be lower."]}, "run_times": {"this_property": ["Our DFT code, r²SCAN single point (22 atoms, 64 k-points): 48 s on 4 vCPUs (AMD EPYC).", "Our DFT code, r²SCAN single point, 158 runs: from 7 s (22 atoms, 64 k-points) to 33 s (44 atoms, 32 k-points) on 16 vCPUs (AMD EPYC), summing to 60 min.", "Our DFT code, r²SCAN DFPT permittivity and Born charges with their ground state (22 atoms, 24 k-points, further k-points of its own for the field's response): 28 s on 16 vCPUs (AMD EPYC).", "phonopy, phonon spectrum and thermal properties from given force constants (22 atoms): 7 s on 4 vCPUs (AMD EPYC).", "phonopy, phonon density of states from given force constants (22 atoms): 3 s on 4 vCPUs (AMD EPYC).", "phonopy, phonon dispersion from given force constants (22 atoms): 2 s on 4 vCPUs (AMD EPYC).", "Together these used 16 vCPU-hours."]}}